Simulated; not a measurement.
{"formula": "Y4Ga3Sn", "space_group": "Imm2", "property": "plasma frequency and Fermi velocity", "method": {"name": "r²SCAN", "program": "The DFT code and BoltzTraP2 26.3.1", "known_error": "In our tests on 28 metals, its plasma frequencies missed the measured ones by 13% in the median and were mostly too high, most of all in the magnets Fe and FeSn, at 1.7 and 2.6 times the measured."}, "notes": ["BoltzTraP2 interpolated the bands from 186 irreducible k-points. The sums over the Fermi surface are at 300 K, without spin–orbit coupling. The plasma frequency is Drude's, unscreened. All electrons are taken to have one mean free path λ, which isn't calculated. Correlations that make electrons heavier are left out.", "These are the figures of the magnetic order that is given, and can change much with that order."], "values": {"plasma_frequency_eV": 2.23, "rms_fermi_velocity_1e5_m_per_s": 3.03, "resistivity_times_mean_free_path_1e-16_ohm_m2": 34.5, "lowest_plasma_frequency_eV": 1.42, "highest_plasma_frequency_eV": 2.92, "resistivity_times_mean_free_path_along_best_axis_1e-16_ohm_m2": 21.3, "resistivity_times_mean_free_path_along_worst_axis_1e-16_ohm_m2": 64.8, "spin_polarisation_of_current_percent": 0}, "structure": {"cell": {"a": 4.25, "b": 4.255, "c": 21.922}, "sites": [["Y", "2a", 0, 0, 0], ["Y", "2a", 0, 0, 0.3928], ["Y", "2b", 0, 0.5, 0.1464], ["Y", "2b", 0, 0.5, 0.7578], ["Ga", "2a", 0, 0, 0.5304], ["Ga", "2a", 0, 0, 0.8606], ["Ga", "2b", 0, 0.5, 0.2866], ["Sn", "2b", 0, 0.5, 0.6123]], "relaxed_in": "r²SCAN", "starting_structure": "a calculated one, made by putting other elements into a structure from the Materials Project or the Crystallography Open Database and relaxing it with the learned potential PET-OMat"}, "ground_state": {"method": "r²SCAN", "program": "dft", "energy_above_hull_meV_per_atom": 20, "magnetic_order": "ferrimagnetic", "kind_of_order_is_decided_in_this_method": false}, "notes_on_the_results": {"notes": ["The plasma frequency is 2.92 eV along b, 2.07 along a and 1.42 along c, with a root mean square of 2.23.", "The resistivity times λ is 21.3 × 10⁻¹⁶ Ω m² along b, 40.8 along a and 64.8 along c, with a harmonic mean of 34.5.", "The mean plasma frequency is 1.57 eV for the majority spin and 1.58 eV for the minority spin, which add in squares. In these sums the two spins have 0.26 and 0.26 states per eV and atom, with root-mean-square velocities of 3.03 and 3.03 × 10⁵ m/s. With one relaxation time, the current's spin polarisation is 0%.", "The remaining notes are on the crystal's structure and ground state.", "Another structure of this formula, one from Alexandria in space group Pmm2, lies 10 meV per atom below the crystal.", "The magnetic order is undecided. DFT often gives a metal weak moments that the real one lacks, so this one's may not be real.", "The search for the ground state also went on from the structure and moments of another calculation of this crystal, which had ended lower than its usual starts, and whose times aren't counted here. That calculation began from the same starting structure."]}, "run_times": {"this_property": ["r²SCAN single point with band energies, 3 runs (8 atoms, 480 k-points, spin-polarised): from 2.5 min (bands at 82 k-points) to 8.3 min (bands at 320 k-points) on 4 vCPUs (Intel Xeon), summing to 13 min.", "BoltzTraP2, band interpolation and Boltzmann transport, 2 runs (8 atoms, 14 bands): 4 s (186 irreducible k-points) and 6 s (82 irreducible k-points) on 4 vCPUs (Intel Xeon).", "Together these used 54 vCPU-minutes."]}}